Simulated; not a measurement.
{"formula": "Li2PbSiSe3S", "space_group": "Cm", "property": "effective masses", "method": {"name": "r²SCAN without spin–orbit coupling or phonons, as the bare bands' conductivity masses, averaged over each edge's carriers at 300 K", "program": "The DFT code and BoltzTraP2 26.3.1", "known_error": "Without spin–orbit coupling, masses in compounds of Tl, Pb, Bi, Po or At can be far off, and in our tests on two lead chalcogenides were about four times the measured ones or more."}, "notes": ["A carrier's mass is the harmonic mean over directions.", "The distance to the next band is the least at one k-point, among the states within 0.1 eV of the edge.", "Spin–orbit coupling on its heavy atoms can change the masses markedly.", "Coordinates of k are in the reciprocal axes of the conventional cell.", "The remaining notes are on the crystal's structure and ground state.", "The gap in r²SCAN is typically 20 to 30% too narrow, by our tests.", "With spin–orbit coupling a gap in r²SCAN is usually too narrow, so it needn't be nearer the real one than the gap without."], "caution": "Some of these results are doubtful; see the notes after them.", "values": {"electron_mass_mₑ": 0.46, "electron_masses_by_direction_mₑ": {"at 17° from the normal to the bc plane": 0.22, "along b": 0.94, "at 17° from c": 1.1}, "electron_density_of_states_mass_mₑ": 1.1, "effective_density_of_conduction_states_at_300_K_per_cm3": 3e+19, "conduction_bottom_at": "near k = (0.66, 0, −0.1)", "distance_to_the_next_conduction_band_eV": 0.53, "hole_mass_mₑ": 0.74, "hole_masses_by_direction_mₑ": {"at 11° from the normal to the bc plane": 0.58, "along b": 0.59, "at 11° from c": 1.6}, "hole_density_of_states_mass_mₑ": 1.9, "effective_density_of_valence_states_at_300_K_per_cm3": 6.6e+19, "valence_top_at": "zone-boundary point k = (1, 0, −0.5)", "distance_to_the_next_valence_band_eV": 0.24}, "structure": {"cell": {"a": 8.153, "b": 9.541, "c": 6.202, "beta": 130.46}, "sites": [["Li", "4b", 0, 0.2422, 0], ["Pb", "2a", 0.4722, 0, 0.4612], ["Si", "2a", 0.9968, 0, 0.5253], ["Se", "2a", 0.6393, 0, 0.1348], ["Se", "4b", 0.1472, 0.1954, 0.507], ["S", "2a", 0.0401, 0, 0.9034]], "relaxed_in": "r²SCAN", "starting_structure": "a calculated one from the Open Quantum Materials Database"}, "ground_state": {"method": "r²SCAN", "program": "dft", "energy_above_hull_meV_per_atom": 14, "magnetic_order": "none"}, "notes_on_the_results": {"notes": ["HSE06 puts the valence top at zone-boundary point k = (0.5, 0.5, 0), so the holes' masses may differ from these."]}, "run_times": {"this_property": ["r²SCAN single point with band energies (8 atoms, 60 k-points, bands at 88 k-points): 29 s on 4 vCPUs (AMD EPYC).", "r²SCAN single point with band energies, 4 runs (8 atoms, 60 k-points): from 13 s to 20 s (both of those: bands at 320 k-points) on 16 vCPUs, summing to 68 s.", "BoltzTraP2, band interpolation and Boltzmann transport (8 atoms, 5 bands, 593 irreducible k-points): 10 s on 4 vCPUs (Intel Xeon).", "Together these used 21 vCPU-minutes."]}}